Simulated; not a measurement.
{"material": "amorphous SiO₂/largely crystalline HfO₂ with an oxide layer of 75% B and 25% Sn", "family": "dipole layers between amorphous silica and largely crystalline hafnia", "design": {"dopant": "Sn", "codopant": "B", "share": 75}, "added_cations_1e14_per_cm2": {"B": 5.44, "Sn": 1.81}, "method": "Learned potentials made this structure. NEP89 quenched the two films, and PET-MAD relaxed them, and then, with every mass set to 25 u, melted the middle of the stack at 5000 K, held it at 3200 K for 4.5 ps, cooled it to 1400 K in 9 ps and then to 100 K, and relaxed it. r²SCAN at 500 eV (PAW, Γ point, dipole correction) then relaxed it for up to 12 steps, towards 0.12 eV/Å. Atoms tagged 0 stayed where the potentials put them, and those tagged 2 moved as one body. The undoped stacks' and crystalline oxides' values were calculated beforehand in the DFT code, with the same PAW files. A threshold shift is the vacuum step of a blank, which is the same stack with a layer of HfO₂, less this stack's.", "check_against_measurements": "This method missed its check: for six elements, differences between mean shifts were 0.32 V off, where 0.25 was allowed and predicting no change gives 0.44. That supports a large change's direction, and not its size. The other quantities are unchecked. No measured shift was compared for B. No measured shift was compared for Sn.", "limits": "There is no silicon channel, gate metal or fixed charge, and the layer was put at the interface by hand. The potentials have no explicit long-range electrostatics. PET-MAD's energies favour large dipoles more than r²SCAN's do, so it probably exaggerates differences between layers. The slab's free faces can set its gap. The melt's height is fixed by an assumed volume for each oxide, which the added thickness mostly repeats.", "note": "This is one small glass. Its step scatters from glass to glass by 0.6 to 1.2 V, depending on the layer, so only the mean of many is a prediction. A state's shares are as the DFT code divides it among the atoms, and another division would give other shares.", "zero_of_the_shifts": "The blank only adds HfO₂ to HfO₂, which should shift nothing, yet its vacuum step lies 0.26 ± 0.05 V from that of the stack with no layer, for an unknown cause. So the zero of these shifts is unsure by about that much, and those from the blank were mostly more negative than the measured ones. This layer's mean shift is negative from the blank and positive from the stack with no layer, so the calculation doesn't show which way it moves a threshold.", "threshold_shift_of_all_cells_V": {"mean": -0.013, "standard_error": 0.08, "cells": 111, "mean_from_the_stack_with_no_layer": 0.24}, "r2SCAN": {"vacuum_step_hafnia_less_silica_eV": -0.963, "slab_gap_eV": 3.44, "highest_filled_state_shares": {"O": 0.95, "Si": 0.0, "Hf": 0.05, "B": 0.0, "Sn": 0.0}, "lowest_empty_state_shares": {"O": 0.53, "Si": 0.02, "Hf": 0.09, "B": 0.01, "Sn": 0.35}, "threshold_shift_V": -0.727, "largest_force_left_eV_per_angstrom": 0.099, "dopants": {"B": {"effective_coordination_number": 2.95, "oxygen_bond_angstrom": 1.369, "share_of_its_oxygens_on_Si": 0.53, "share_of_its_oxygens_on_Hf": 0.24}, "Sn": {"effective_coordination_number": 4.58, "oxygen_bond_angstrom": 2.0, "share_of_its_oxygens_on_Si": 0.4, "share_of_its_oxygens_on_Hf": 0.5}}, "Si_O_Si_bridges": 41, "oxygens_on_one_Si": 14, "O_O_bonds": 0}, "structure_from_the_learned_potentials": {"cell_angstrom": [10.5, 10.5, 28.0], "elements": "O O O O O O O O O Si O O Si Si O Si Si Si O O O O O O O Si O O O O O Si O O O O O O O O O O Si Si Si O Si O O O Si O O O Si Si O O Si Si Si O Si O Si Si O O Si O Si Si O Hf O O O O O O O Hf Hf O O O Hf Hf O Hf O O O Hf Hf O Hf O O O Hf O O O O O O Hf O O O O Hf O O Hf O Hf Hf O O O O Hf O Hf O O O O O Hf O Hf Hf O Hf Hf O Hf O Hf O O B B O O O O O B O O O O Sn B O O B O O B Sn", "tags": "100100010010101110101101110110001101111000110010000000101110111110110000222121121221112121122211111112121211212221111122122112111222221221222122111111111111111111111", "positions_angstrom": [[1.884, 2.924, 9.774], [7.977, 2.748, 6.639], [0.426, 9.484, 7.221], [0.065, 6.667, 14.821], [2.584, 2.646, 5.511], [4.185, 0.449, 5.972], [9.515, 9.741, 5.034], [1.795, 5.962, 9.721], [2.039, 4.202, 7.538], [7.746, 1.691, 7.834], [10.216, 2.078, 10.236], [6.371, 1.012, 7.378], [2.956, 1.936, 9.03], [0.568, 9.525, 5.595], [6.244, 3.97, 12.985], [5.067, 4.333, 9.07], [0.942, 5.723, 11.051], [9.56, 9.828, 8.009], [8.457, 0.481, 11.33], [1.297, 8.131, 5.097], [8.471, 6.118, 9.897], [3.276, 0.859, 10.258], [8.597, 4.931, 5.397], [0.265, 0.25, 14.518], [7.675, 2.178, 9.394], [3.507, 0.866, 11.903], [0.085, 3.268, 6.009], [8.191, 5.683, 12.465], [5.008, 4.186, 10.685], [8.351, 9.051, 7.253], [9.152, 0.88, 7.839], [5.559, 10.349, 6.63], [4.644, 1.998, 12.127], [10.33, 6.836, 11.372], [2.138, 6.81, 7.273], [1.81, 2.424, 15.173], [9.502, 9.362, 9.552], [0.051, 4.28, 13.808], [2.138, 1.208, 12.765], [9.245, 4.48, 7.981], [2.243, 1.184, 7.664], [7.773, 6.522, 7.348], [8.717, 6.726, 11.357], [0.93, 5.627, 13.949], [9.147, 3.828, 6.473], [1.614, 5.299, 5.214], [4.909, 3.579, 12.183], [8.038, 7.598, 5.012], [1.598, 0.23, 5.262], [6.657, 4.666, 8.608], [1.607, 3.85, 6.019], [4.051, 5.562, 8.531], [10.165, 6.702, 6.377], [6.602, 9.758, 5.491], [8.654, 1.969, 10.693], [1.216, 6.734, 5.938], [4.367, 8.602, 10.402], [3.743, 4.19, 13.164], [5.61, 8.782, 9.316], [2.69, 1.112, 6.094], [7.827, 4.151, 12.886], [1.739, 5.9, 12.507], [8.252, 9.554, 10.598], [6.851, 9.709, 9.792], [1.701, 1.014, 14.347], [8.066, 5.465, 8.529], [4.283, 2.882, 8.626], [8.179, 8.245, 11.555], [8.619, 6.443, 5.976], [5.19, 9.317, 7.862], [2.451, 5.576, 8.286], [8.099, 9.102, 5.642], [5.661, 4.14, 21.171], [4.191, 7.641, 22.558], [2.895, 2.394, 22.933], [2.191, 5.846, 19.364], [5.338, 9.39, 22.984], [7.101, 5.979, 19.284], [7.328, 8.05, 17.209], [8.19, 4.142, 20.981], [4.254, 9.439, 19.207], [6.777, 5.89, 21.462], [1.527, 2.393, 21.458], [1.684, 2.409, 19.265], [2.042, 7.273, 17.166], [9.407, 9.636, 19.01], [1.528, 9.392, 21.456], [3.363, 3.845, 15.632], [0.089, 2.39, 22.985], [5.725, 2.504, 17.52], [8.352, 3.806, 14.396], [2.896, 9.395, 22.931], [2.894, 5.896, 22.932], [4.191, 0.64, 22.561], [8.253, 4.335, 18.851], [4.115, 10.039, 12.607], [2.994, 3.993, 18.907], [4.851, 9.589, 14.894], [4.802, 7.392, 17.724], [6.998, 4.184, 17.244], [5.679, 9.321, 17.858], [2.941, 7.642, 20.974], [1.773, 9.295, 19.336], [5.336, 5.89, 22.984], [9.997, 8.057, 17.096], [8.145, 5.893, 22.937], [9.525, 2.642, 18.715], [8.366, 0.817, 18.781], [0.411, 4.143, 21.172], [6.684, 0.664, 17.533], [0.412, 7.643, 21.171], [0.089, 9.392, 22.984], [9.442, 7.642, 22.564], [4.743, 5.503, 15.228], [1.46, 0.696, 17.356], [8.616, 7.855, 18.851], [1.88, 4.036, 17.203], [0.487, 2.402, 17.31], [4.19, 4.14, 22.562], [8.191, 0.642, 20.979], [6.977, 9.292, 19.376], [8.147, 2.394, 22.939], [8.192, 7.641, 20.979], [5.9, 5.933, 16.805], [4.091, 10.445, 16.985], [6.778, 2.392, 21.464], [2.744, 10.476, 15.01], [7.026, 2.526, 19.316], [8.316, 8.874, 15.148], [2.941, 0.642, 20.975], [5.663, 0.642, 21.172], [9.444, 0.64, 22.562], [0.412, 0.642, 21.168], [1.526, 5.894, 21.458], [2.986, 7.719, 18.839], [5.338, 2.391, 22.988], [6.779, 9.392, 21.461], [2.845, 0.493, 18.776], [5.665, 7.641, 21.17], [9.441, 4.141, 22.565], [8.146, 9.394, 22.936], [0.452, 6.273, 16.791], [2.938, 4.142, 20.977], [0.088, 5.892, 22.986], [7.658, 7.886, 15.795], [4.974, 7.384, 10.756], [3.426, 8.062, 13.755], [9.999, 4.034, 16.144], [8.342, 3.086, 11.791], [4.426, 4.466, 17.527], [4.765, 2.485, 15.787], [3.907, 10.244, 15.651], [4.182, 2.18, 18.753], [4.816, 6.588, 11.812], [9.38, 0.94, 16.914], [7.122, 6.734, 15.358], [9.895, 9.761, 16.004], [0.643, 3.066, 10.314], [5.975, 7.215, 9.76], [2.26, 5.484, 14.868], [9.622, 4.021, 14.828], [9.598, 5.898, 18.377], [0.316, 4.241, 10.948], [4.113, 9.225, 13.702], [3.859, 6.191, 13.51]]}, "structure_after_r2SCAN": {"cell_angstrom": [10.5, 10.5, 28.0], "elements": "O O O O O O O O O Si O O Si Si O Si Si Si O O O O O O O Si O O O O O Si O O O O O O O O O O Si Si Si O Si O O O Si O O O Si Si O O Si Si Si O Si O Si Si O O Si O Si Si O Hf O O O O O O O Hf Hf O O O Hf Hf O Hf O O O Hf Hf O Hf O O O Hf O O O O O O Hf O O O O Hf O O Hf O Hf Hf O O O O Hf O Hf O O O O O Hf O Hf Hf O Hf Hf O Hf O Hf O O B B O O O O O B O O O O Sn B O O B O O B Sn", "tags": "100100010010101110101101110110001101111000110010000000101110111110110000222121121221112121122211111112121211212221111122122112111222221221222122111111111111111111111", "positions_angstrom": [[1.972, 2.934, 9.773], [7.977, 2.748, 6.639], [0.426, 9.484, 7.221], [0.288, 7.138, 14.64], [2.584, 2.646, 5.511], [4.185, 0.449, 5.972], [9.515, 9.741, 5.034], [1.766, 6.013, 9.668], [2.039, 4.202, 7.538], [7.746, 1.691, 7.834], [10.271, 2.155, 10.191], [6.371, 1.012, 7.378], [3.013, 1.972, 8.966], [0.568, 9.525, 5.595], [6.35, 4.025, 12.974], [5.078, 4.356, 9.04], [1.008, 5.777, 11.039], [9.56, 9.828, 8.009], [8.53, 0.543, 11.316], [1.297, 8.131, 5.097], [8.535, 6.13, 9.876], [3.46, 0.9, 10.13], [8.597, 4.931, 5.397], [0.521, 0.563, 14.286], [7.701, 2.204, 9.386], [3.672, 1.018, 11.754], [0.085, 3.268, 6.009], [8.191, 5.762, 12.431], [5.029, 4.297, 10.652], [8.351, 9.051, 7.253], [9.152, 0.88, 7.839], [5.559, 10.349, 6.63], [4.776, 2.154, 12.046], [10.361, 6.842, 11.4], [2.138, 6.81, 7.273], [2.006, 2.811, 14.885], [9.529, 9.375, 9.55], [0.159, 4.736, 13.673], [2.29, 1.445, 12.526], [9.245, 4.48, 7.981], [2.243, 1.184, 7.664], [7.773, 6.522, 7.348], [8.749, 6.775, 11.328], [1.093, 6.039, 13.808], [9.147, 3.828, 6.473], [1.614, 5.299, 5.214], [5.008, 3.726, 12.158], [8.038, 7.598, 5.012], [1.598, 0.23, 5.262], [6.657, 4.666, 8.608], [1.607, 3.85, 6.019], [4.051, 5.562, 8.531], [10.165, 6.702, 6.377], [6.602, 9.758, 5.491], [8.717, 2.025, 10.663], [1.216, 6.734, 5.938], [4.453, 8.584, 10.382], [3.862, 4.404, 13.124], [5.679, 8.836, 9.298], [2.69, 1.112, 6.094], [7.926, 4.221, 12.848], [1.938, 6.169, 12.365], [8.293, 9.615, 10.598], [6.891, 9.789, 9.787], [1.918, 1.367, 14.127], [8.066, 5.465, 8.529], [4.325, 2.924, 8.559], [8.209, 8.292, 11.528], [8.619, 6.443, 5.976], [5.19, 9.317, 7.862], [2.451, 5.576, 8.286], [8.099, 9.102, 5.642], [5.995, 4.654, 20.862], [4.525, 8.154, 22.249], [3.23, 2.907, 22.624], [2.468, 6.353, 19.016], [5.672, 9.904, 22.675], [7.42, 6.471, 18.963], [7.596, 8.46, 16.923], [8.524, 4.655, 20.672], [4.587, 9.94, 18.922], [7.112, 6.404, 21.153], [1.861, 2.907, 21.15], [1.995, 2.9, 18.982], [2.352, 7.881, 16.855], [9.704, 10.115, 18.656], [1.862, 9.906, 21.147], [3.608, 4.171, 15.353], [0.423, 2.904, 22.676], [6.037, 3.009, 17.261], [8.571, 3.929, 14.317], [3.23, 9.909, 22.622], [3.228, 6.41, 22.623], [4.525, 1.154, 22.252], [8.59, 4.818, 18.53], [4.316, 10.208, 12.427], [3.309, 4.484, 18.616], [5.113, 9.931, 14.713], [5.087, 7.876, 17.448], [7.318, 4.681, 16.938], [5.983, 9.807, 17.556], [3.275, 8.156, 20.665], [2.098, 9.805, 19.041], [5.67, 6.403, 22.675], [10.276, 8.495, 16.84], [8.479, 6.407, 22.629], [9.82, 3.097, 18.491], [8.645, 1.286, 18.491], [0.745, 4.656, 20.863], [6.976, 1.157, 17.238], [0.746, 8.156, 20.862], [0.423, 9.906, 22.675], [9.776, 8.155, 22.255], [4.984, 5.857, 15.013], [1.758, 1.164, 17.084], [8.912, 8.313, 18.552], [2.187, 4.453, 16.928], [0.777, 2.853, 17.097], [4.524, 4.653, 22.253], [8.525, 1.156, 20.67], [7.295, 9.802, 19.062], [8.481, 2.907, 22.63], [8.526, 8.154, 20.671], [6.184, 6.409, 16.552], [4.39, 10.955, 16.727], [7.112, 2.906, 21.155], [3.038, 10.905, 14.765], [7.324, 3.038, 19.013], [8.558, 9.358, 14.902], [3.275, 1.156, 20.666], [5.997, 1.156, 20.863], [9.778, 1.154, 22.253], [0.746, 1.156, 20.859], [1.86, 6.407, 21.149], [3.305, 8.232, 18.538], [5.672, 2.904, 22.679], [7.113, 9.905, 21.152], [3.167, 0.993, 18.484], [5.999, 8.155, 20.862], [9.775, 4.655, 22.256], [8.481, 9.908, 22.628], [0.827, 6.768, 16.583], [3.272, 4.656, 20.668], [0.422, 6.406, 22.677], [7.877, 8.354, 15.492], [5.14, 7.408, 10.691], [3.669, 8.337, 13.709], [10.214, 4.471, 16.005], [8.427, 3.169, 11.739], [4.775, 4.932, 17.311], [5.024, 2.877, 15.555], [4.19, 10.679, 15.416], [4.49, 2.674, 18.486], [5.107, 6.648, 11.782], [9.658, 1.432, 16.632], [7.276, 7.25, 15.014], [10.13, 10.202, 15.802], [0.74, 3.096, 10.328], [6.098, 7.269, 9.659], [2.421, 5.886, 14.745], [9.8, 4.371, 14.709], [9.94, 6.377, 18.143], [0.483, 4.256, 11.019], [4.361, 9.484, 13.573], [4.007, 6.474, 13.382]]}, "run_times": ["melt and quench of 2 cells with the learned potential PET-MAD, 64 runs (165 atoms): 3,891 to 7,274 s each on 4 vCPUs (AMD EPYC).", "r²SCAN relaxation, 127 runs (165 atoms): 132 to 909 s each on 16 vCPUs (AMD EPYC, Intel Xeon).", "HSE06 single point, 4 runs (165 atoms): 714 to 772 s each on 16 vCPUs (Intel Xeon)."]}